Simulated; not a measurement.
{"formula": "LiNiPO4", "space_group": "Pnma", "property": "the electronic and static permittivities, Born charges and optical vibrations at Γ", "method": {"name": "the dielectric response, starting from the crystal as relaxed in r²SCAN", "program": "our DFT code", "run_in": "r²SCAN, with HSE06's ε∞", "as_run": ["Our DFT code calculated the vibrations at Γ and the Born charges in r²SCAN, from the forces and the Berry phases with atoms moved, for the relaxed crystal, in its magnetic order. Perturbation theory here doesn't take that functional with spin, so the electronic permittivity is HSE06's, on the same structure. In our tests HSE06's electronic permittivity was 5% below the measured one in MnO, and 7 to 25% below PBEsol+U's in four oxides."], "by_quantity": ["birefringence: HSE06, on the structure from r²SCAN, of the electrons alone, at long wavelengths; in size", "electronic permittivity: HSE06, on the structure from r²SCAN", "refractive index: HSE06, on the structure from r²SCAN, of the electrons alone, at long wavelengths"], "in_general": "Perturbation theory gives the electronic permittivity and, except in most magnets, the Born charges. Where it can't take the ground state's functional, another stands in. Harmonic vibrations give the ions' part. Against measurements, r²SCAN's electronic permittivity was typically 5% off (HSE06's 2%), at worst 31% high or 66% low, and the top frequency 3%. Across 120 crystals, r²SCAN's static permittivity was typically 4% off below 20, and 21% above. Our DFT code gives the electrons' response and force constants. A repeat uses VASP. Our own scripts take slopes where runs give only forces or Berry phases, impose symmetry and sum rules, find the modes, and apply Gonze and Lee's formulas."}, "notes": ["Our DFT code calculated the vibrations at Γ and the Born charges in r²SCAN, from the forces and the Berry phases with atoms moved, for the relaxed crystal, in its magnetic order. Perturbation theory here doesn't take that functional with spin, so the electronic permittivity is HSE06's, on the same structure. In our tests HSE06's electronic permittivity was 5% below the measured one in MnO, and 7 to 25% below PBEsol+U's in four oxides."], "values": {"electronic_permittivity": "2.99 (in HSE06, on the structure from r²SCAN)", "static_permittivity": 7.2, "refractive_index": "1.729 (in HSE06, on the structure from r²SCAN)", "birefringence": "0.023 (in HSE06, on the structure from r²SCAN)", "lowest_optical_vibration_at_Γ_in_cm⁻¹": "115 (in r²SCAN)", "highest_vibration_at_Γ_without_the_longitudinal_shift_in_cm⁻¹": "1134 (in r²SCAN)", "highest_vibration_at_Γ_with_the_longitudinal_shift_in_cm⁻¹": 1178}, "structure": {"cell": {"a": 10.007, "b": 5.843, "c": 4.668}, "sites": [["Li", "4a", 0, 0, 0], ["Ni", "4c", 0.2256, 0.25, 0.4835], ["P", "4c", 0.4063, 0.25, 0.9179], ["O", "4c", 0.0497, 0.25, 0.7024], ["O", "4c", 0.4017, 0.25, 0.2439], ["O", "8d", 0.1655, 0.5413, 0.2763]], "relaxed_in": "r²SCAN", "starting_structure": "a measured one from the Crystallography Open Database"}, "notes_on_the_results": {"notes": ["Electronic permittivity ε∞, with the ions held: 3.03 along a, 2.95 along b and 2.99 along c, with a mean of 2.99. Well below the gap and above the vibrations, the mean gives a refractive index of 1.729, and the birefringence is 0.023.", "Born charges in e, as means over directions: Li +1.11 (principal values +0.84, +1.17 and +1.33), Ni +2.18, P +3.49, O1 −1.70 (principal values −2.56, −1.33 and −1.21), O2 −1.66 (principal values −2.51, −1.33 and −1.14), O3 −1.71 (principal values −2.30, −1.70 and −1.11).", "Static permittivity, with the ions free and the cell held: 7.48 along a, 7.08 along b and 6.96 along c, with a mean of 7.18. Of the 4.19 that the ions add to the mean, 0.85 comes from the vibration at 270 cm⁻¹ (kinetic energy 53% Li, 20% O, 17% Ni and 10% P), 0.65 from that at 228 cm⁻¹ (51% Li, 24% O and 17% Ni) and 0.52 from that at 369 cm⁻¹ (51% Li, 38% O and 10% Ni). The polar vibrations' mean frequency, weighted by what each adds and taken over inverse squares, is 323 cm⁻¹.", "Optical vibrations at Γ, without the longitudinal shift, run from 115 to 1134 cm⁻¹, and number 81. The lowest one's kinetic energy is 54% Ni, 34% O and 12% P, and the highest one's 56% O and 42% P. With the field that a long polar wave brings, the highest frequency in any direction is 1178 cm⁻¹.", "For comparison, the crystal was relaxed again and calculated wholly in PBEsol, with a U of 6.2 eV on Ni. Its volume there is 0.8% larger. That gives a mean electronic permittivity of 3.25 and a static one of 7.65, with the lowest vibration at 110 cm⁻¹."]}, "run_times": {"this_calculation": ["Our DFT code, r²SCAN finite-difference Γ-point phonons with their ground state (28 atoms, 36 k-points, spin-polarised): 33 min on 16 vCPUs (Intel Xeon).", "Our DFT code, r²SCAN single point with Berry-phase polarisation, 26 runs (28 atoms, 60 k-points, spin-polarised): 45 s to 2.0 min each on 16 vCPUs, summing to 32 min.", "Our DFT code, HSE06 single point (28 atoms, 12 k-points, spin-polarised): 27 s on 16 vCPUs (AMD EPYC).", "Our DFT code, HSE06 DFPT permittivity and Born charges with their ground state (28 atoms, 12 k-points, spin-polarised): 9.2 min on 16 vCPUs (AMD EPYC).", "Our DFT code, PBEsol+U single point (28 atoms, 36 k-points, spin-polarised): 23 s on 4 vCPUs (AMD EPYC).", "Our DFT code, PBEsol+U single point (28 atoms, 144 k-points, spin-polarised): 28 s on 16 vCPUs (Intel Xeon).", "Our DFT code, PBEsol+U relaxation (28 atoms, 36 k-points, spin-polarised, 6 steps): 30 s on 16 vCPUs (AMD EPYC).", "Our DFT code, PBEsol+U single point with band energies, 2 runs (28 atoms, 144 k-points, spin-polarised): 19 s (bands at 25 k-points) and 43 s (bands at 72 k-points) on 16 vCPUs.", "Our DFT code, PBEsol+U DFPT Γ-point phonons, permittivity and Born charges with their ground state (28 atoms, 36 k-points, spin-polarised): 19 min on 16 vCPUs (AMD EPYC).", "Together these used 26 vCPU-hours."]}}